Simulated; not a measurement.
{"formula": "Au", "space_group": "Fm-3m", "property": "the elastic constants, and the bulk, shear and Young's moduli", "method": {"name": "small strains, starting from the crystal as relaxed in BEEF-vdW", "program": "VASP 6.6.1", "run_in": "BEEF-vdW", "as_run": ["VASP strained the relaxed crystal, in BEEF-vdW."], "in_general": "The cell is strained slightly along each independent direction, its atoms are relaxed, and the elastic constants are read from the stresses, in the ground state's own method and magnetic order. The moduli are Hill's means for a dense polycrystal at 0 K. They say how a perfect crystal gives at first, and nothing of when it yields or breaks. Our DFT code, VASP or ABINIT gives the forces and stresses, and our own scripts fit the constants to them. Outside our DFT code they also relax the atoms, and they correct VASP's stress for its cutoff."}, "notes": ["VASP strained the relaxed crystal, in BEEF-vdW."], "values": {"bulk_modulus_in_GPa": 114, "shear_modulus_in_GPa": 17, "Young's_modulus_in_GPa": 50}, "structure": {"cell": {"a": 4.211}, "sites": [["Au", "4a", 0, 0, 0]], "relaxed_in": "BEEF-vdW", "starting_structure": "a measured one from the Crystallography Open Database"}, "notes_on_the_results": {"notes": ["Elastic constants in GPa (atoms relaxed under strains of about 2%): C₁₁ = 128, C₁₂ = 108, C₄₄ = 25.0.", "A polycrystal, by Hill's mean: bulk modulus 114 GPa, shear modulus 17.4 GPa, Young's modulus 49.7 GPa, Poisson's ratio 0.43."]}, "run_times": {"this_calculation": ["The learned potential PET-OMat, finite-difference Hessian to precondition DFT's relaxation, 2 runs (1 atom): 1 s each on 4 vCPUs (AMD EPYC).", "VASP, BEEF-vdW relaxation in a fixed cell for the elastic constants, 2 runs (1 atom, 27×27×27 k-mesh, 1 step): 79 to 81 s each on 16 vCPUs (Intel Xeon).", "Together these used 43 vCPU-minutes."]}}